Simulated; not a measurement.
{"formula": "RbH2PO4", "space_group": "I-42d", "property": "relaxed structure and ground state", "method": {"name": "PBE", "program": "dft", "in_general": "The crystal is relaxed with density functional theory in a plane-wave PAW code, using PBE, a GGA functional, with spin. DFT starts from a learned potential's guess (PET-MAD or PET-OMat) where that lies near the starting structure, and from the starting structure too where the guess goes far. A few collinear magnetic orders are tried wherever a moment survives, and the relaxation keeps the starting symmetry unless such an order lowers it. All this is at 0 K, for perfectly ordered crystals, without zero-point energy, spin–orbit coupling, a Hubbard U or long-range dispersion forces.", "caveats": ["In the real crystal, the H of each of the shortest hydrogen bonds lies in one of two places at random. Here it lies midway between them."]}, "values": {"volume_Å3_per_atom": 13.75, "density_g_per_cm3": 2.75, "formation_energy_eV_per_atom": -1.822, "band_gap_eV": 5.38, "least_direct_gap_eV": 5.42, "magnetic_order": "none"}, "structure": {"cell": {"a": 7.717, "c": 7.388}, "sites": [["Rb", "4a", 0, 0, 0], ["H", "8d", 0.3691, 0.25, 0.125], ["P", "4b", 0, 0, 0.5], ["O", "16e", 0.0935, 0.6369, 0.871]], "relaxed_in": "PBE", "starting_structure": "a calculated one from the Materials Project", "before_relaxation": {"space_group": "I-42d", "cell": {"a": 7.63, "c": 7.481}, "sites": [["Rb", "4a", 0, 0, 0], ["H", "8d", 0.3651, 0.25, 0.125], ["P", "4b", 0, 0, 0.5], ["O", "16e", 0.0918, 0.6406, 0.8681]]}}, "notes_on_the_results": {"notes": ["Relaxed RbH₂PO₄: space group I-42d, 16 atoms in the primitive cell, 13.75 Å³ per atom, 2.75 g/cm³", "Neighbours: Rb has 8 O (4 at 3.05 and 4 at 3.08 Å). H has 2 O at 1.21 Å (176° apart). P has 4 O at 1.56 Å. O has 1 H at 1.21 Å, 1 P at 1.56 Å and 2 Rb at 3.05 and 3.08 Å.", "Formation energy: −1.822 eV per atom, from bcc Rb (space group Im-3m), H₂ molecules, black P (space group Cmce; measured enthalpies start from red P or else from white P, which lies higher) and O₂ molecules.", "Magnetism: no moments survive from a start with parallel spins.", "Band gap (PBE): 5.38 eV, indirect, from a point near k = (0.31, 0.31, 0) to Γ. The least direct gap is 5.42 eV, at Γ. Here k is in the reciprocal axes of the conventional cell."]}, "run_times": {"this_calculation": ["The learned potential PET-MAD, first guess at the structure, which DFT may not use (16 atoms): 11 s on 4 vCPUs (AMD EPYC).", "PBE single point, 2 runs (16 atoms): 8 s (192 k-points) and 11 s (45 k-points, spin-polarised) on 4 vCPUs (Intel Xeon).", "PBE relaxation (16 atoms, 45 k-points, 7 steps): 26 s on 4 vCPUs (Intel Xeon).", "PBE single point with band energies, 2 runs (16 atoms, 45 k-points): 6 s (bands at 10 k-points) and 10 s (bands at 36 k-points) on 4 vCPUs.", "Together these used 4.8 vCPU-minutes."]}}